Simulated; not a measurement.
{"formula": "NbVIr2Sn2", "space_group": "Pm", "property": "Mössbauer parameters", "of": {"nucleus": "119Sn"}, "method": {"name": "r²SCAN", "program": "dft", "known_error": "In our tests its isomer shifts missed 27 measured ones by 0.12 mm/s on average, and its splittings were typically a quarter off, and too large for tin(II)."}, "notes": ["The parameters are for atoms at rest. Velocities are for the γ ray of 23.87 keV. The splitting has the sign of eQVzz, for the excited level's tabulated quadrupole moment Q of −132 mb (Stone, IAEA, INDC(NDS)-0833, 2021). A site's number counts its element's sites in the structure's order.", "The isomer shift is against CaSnO₃ or SnO₂, from the density at the nucleus by a straight line that is fitted to the measured shifts of 27 sites. How well it ranks similar crystals hasn't been tested.", "Spin–orbit coupling is left out, which can move the gradients at and beside Ir and Sn. In our tests it moved some heavy elements' by next to nothing, and Bi's in Bi₂Se₃ by over half.", "Where the asymmetry is near 1, the signs and Vzz's axis say little.", "The remaining notes are on the crystal's structure and ground state.", "In an intermetallic compound, boride, carbide or silicide of a transition metal, the gap in r²SCAN can be too wide as well as too narrow."], "structure": {"cell": {"a": 8.664, "b": 4.338, "c": 12.999, "beta": 109.47}, "sites": [["Nb", "1a", 0, 0, 0], ["Nb", "1a", 0.2509, 0, 0.4986], ["Nb", "1a", 0.5014, 0, 0.0001], ["Nb", "1b", 0.1245, 0.5, 0.7486], ["V", "1a", 0.7482, 0, 0.4967], ["V", "1b", 0.3765, 0.5, 0.25], ["V", "1b", 0.6246, 0.5, 0.7466], ["V", "1b", 0.8749, 0.5, 0.2498], ["Ir", "1a", 0.1868, 0, 0.8744], ["Ir", "1a", 0.44, 0, 0.3722], ["Ir", "1a", 0.6878, 0, 0.8715], ["Ir", "1a", 0.9345, 0, 0.3736], ["Ir", "1b", 0.0632, 0.5, 0.1283], ["Ir", "1b", 0.3166, 0.5, 0.624], ["Ir", "1b", 0.566, 0.5, 0.1274], ["Ir", "1b", 0.8081, 0.5, 0.6209], ["Sn", "1a", 0.1257, 0, 0.2512], ["Sn", "1a", 0.378, 0, 0.749], ["Sn", "1a", 0.6265, 0, 0.2502], ["Sn", "1a", 0.8701, 0, 0.7446], ["Sn", "1b", 0.2519, 0.5, 0.0032], ["Sn", "1b", 0.5015, 0.5, 0.4958], ["Sn", "1b", 0.7504, 0.5, 0.9986], ["Sn", "1b", 0.9965, 0.5, 0.4973]], "relaxed_in": "r²SCAN", "starting_structure": "a calculated one from the Open Quantum Materials Database"}, "values": {"sites": {"Sn1": {"isomer_shift_mm_per_s": 1.39, "quadrupole_splitting_mm_per_s": 0.24, "Vzz_1e21_V_per_m2": -2.81, "asymmetry": 0.45, "Vzz_axis": "at 55° to its shortest bond (to Ir)"}, "Sn2": {"isomer_shift_mm_per_s": 1.38, "quadrupole_splitting_mm_per_s": 0.18, "Vzz_1e21_V_per_m2": -2.19, "asymmetry": 0.18, "Vzz_axis": "at 27° to its shortest bond (to Ir)"}, "Sn3": {"isomer_shift_mm_per_s": 1.39, "quadrupole_splitting_mm_per_s": 0.15, "Vzz_1e21_V_per_m2": -1.61, "asymmetry": 0.85, "Vzz_axis": "at 54° to its shortest bond (to Ir)"}, "Sn4": {"isomer_shift_mm_per_s": 1.38, "quadrupole_splitting_mm_per_s": -0.16, "Vzz_1e21_V_per_m2": 1.94, "asymmetry": 0.25, "Vzz_axis": "towards a neighbouring Ir"}, "Sn5": {"isomer_shift_mm_per_s": 1.37, "quadrupole_splitting_mm_per_s": -0.13, "Vzz_1e21_V_per_m2": 1.48, "asymmetry": 0.68, "Vzz_axis": "at 54° to its shortest bond (to Ir)"}, "Sn6": {"isomer_shift_mm_per_s": 1.38, "quadrupole_splitting_mm_per_s": -0.15, "Vzz_1e21_V_per_m2": 1.7, "asymmetry": 0.77, "Vzz_axis": "at 82° to its shortest bond (to Ir)"}, "Sn7": {"isomer_shift_mm_per_s": 1.37, "quadrupole_splitting_mm_per_s": -0.24, "Vzz_1e21_V_per_m2": 2.92, "asymmetry": 0.14, "Vzz_axis": "at 53° to its shortest bond (to Ir)"}, "Sn8": {"isomer_shift_mm_per_s": 1.38, "quadrupole_splitting_mm_per_s": -0.19, "Vzz_1e21_V_per_m2": 2.32, "asymmetry": 0.07, "Vzz_axis": "towards a neighbouring Ir"}}, "mean_isomer_shift_mm_per_s": 1.38}, "ground_state": {"method": "r²SCAN", "program": "dft", "energy_above_hull_meV_per_atom": 30, "magnetic_order": "none"}, "notes_on_the_results": {"notes": ["By Löwdin's projections, Sn1's valence shell holds 1.38 s and 3.04 p electrons, of which the p orbital along the axis of Vzz holds 1.01 electrons, and the two across it 1.01 each on average; Sn7's valence shell holds 1.35 s and 3.00 p electrons, of which the p orbital along the axis of Vzz holds 1.00 electrons, and the two across it 1.00 each on average; Sn8's valence shell holds 1.37 s and 3.01 p electrons, of which the p orbital along the axis of Vzz holds 1.00 electrons, and the two across it 1.01 each on average. These counts move charge from anions to cations, so they compare only between sites with like neighbours, and to about 0.03 electron. In our tests an imbalance of under 0.2 electron followed the gradient poorly. In a few test crystals an s electron was worth about +3.6 mm/s of shift, and a p electron −0.4."]}, "run_times": {"this_property": ["r²SCAN single point with electric field gradients (24 atoms, 100 k-points): 27 s on 16 vCPUs (AMD EPYC).", "r²SCAN single point (24 atoms, 100 k-points): 38 s on 16 vCPUs (AMD EPYC).", "Together these used 17 vCPU-minutes."]}}